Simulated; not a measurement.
{"formula": "Zr2V3Co", "space_group": "R-3m", "property": "orbital make-up of the electronic states", "method": {"name": "r²SCAN, with Löwdin's projections of the states", "program": "our DFT code", "known_error": "In our tests on 61 crystals, our DFT code and VASP agreed within 0.05 eV on a centre and 1 point on a share nine times in ten, but another choice of orbitals often changes a share by 10 to 60% of itself, and typically moves a centre by 0.1 eV, or by 0.3 for an early metal's d and 0.7 for a metal's p."}, "notes": ["Our DFT code projects the states on free atoms' orbitals, made orthogonal by Löwdin's method, and our own script averages over energy, so counts and shares are approximate.", "A shell's centre is the mean energy of the middle 80% of its filled states, over all its element's atoms, and its marks are the means around their 10% and 90% points. Its count includes its share of the bonds, so a formally empty shell has one too.", "Energies are from the Fermi level, and states are counted down to −12 eV, or −17 for Zr 4d and V 3d. A shell may have gaps between its marks, so its centre is a mean and needn't be a level. Weight in a distant band can pull a mark far out, and the centre too.", "Densities of states are of both spins, and are converged to about 5%, except beside narrow peaks and in dips. Those at the Fermi level are averaged over about 0.1 eV, so beside a steep edge they take in its tail.", "The rest of the states lies in shells that aren't named, such as most elements' outer s, or in no orbital, as between the atoms. Most metals' empty p shells aren't projected on, so their neighbours' counts and shares take in part of that weight.", "The remaining notes are on the crystal's structure and ground state.", "r²SCAN puts the magnetic metals Cr, Fe and Co too low in energy beside many of their compounds, so one that has been made can seem unstable, most of all where that element is among its competing phases."], "values": {"filled_shells": {"Zr 4d": {"electrons_per_atom": 3.2, "centre_eV": -1.59, "lower_mark_eV": -3.4, "upper_mark_eV": -0.4}, "V 3d": {"electrons_per_atom": 3.9, "centre_eV": -1.37, "lower_mark_eV": -3.0, "upper_mark_eV": -0.3}, "Co 3d": {"electrons_per_atom": 7.8, "centre_eV": -2.07, "lower_mark_eV": -3.0, "upper_mark_eV": -1.2}}, "states_at_the_fermi_level_per_eV_per_atom": 0.6, "mean_states_per_eV_per_atom_in_ranges_from_the_fermi_level": {"−1.5 to 0 eV": 1.51, "−0.3 to 0 eV": 0.99, "0 to 0.3 eV": 0.91, "0 to 1.5 eV": 1.11}, "shares_at_the_fermi_level_percent": {"V 3d": 54, "Zr 4d": 22, "Co 3d": 12, "the rest": 13}, "states_at_the_fermi_level_per_eV_per_atom_of_its_element": {"Zr 4d": 0.39, "V 3d": 0.65, "Co 3d": 0.42}}, "structure": {"cell": {"a": 5.139, "c": 12.432}, "sites": [["Zr", "6c", 0, 0, 0.374], ["V", "9d", 0.5, 0, 0.5], ["Co", "3a", 0, 0, 0]], "relaxed_in": "r²SCAN", "starting_structure": "a calculated one from the Alexandria database"}, "ground_state": {"method": "r²SCAN", "program": "our DFT code", "energy_above_hull_meV_per_atom": 12, "magnetic_order": "none"}, "notes_on_the_results": {"notes": ["Within 1.5 eV of the Fermi level the density of states, per eV and atom and averaged over about 0.1 eV, is highest (2.00) at the lower end of that range. Within 1.5 eV of the Fermi level it is lowest (0.45) at the upper end of that range."]}, "run_times": {"this_property": ["Our DFT code, r²SCAN single point with density of states (6 atoms, 9×9×9 k-mesh, 16×16×16 k-mesh for the density of states): 13 s on 16 vCPUs (AMD EPYC)."]}}